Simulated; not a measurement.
{"formula": "Er5Ga3", "space_group": "P6_3/mcm", "property": "orbital make-up of the electronic states", "method": {"name": "r²SCAN, with Löwdin's projections of the states", "program": "our DFT code", "known_error": "In our tests on 61 crystals, our DFT code and VASP agreed within 0.05 eV on a centre and 1 point on a share nine times in ten, but another choice of orbitals often changes a share by 10 to 60% of itself, and typically moves a centre by 0.1 eV, or by 0.3 for an early metal's d and 0.7 for a metal's p."}, "notes": ["Our DFT code projects the states on free atoms' orbitals, made orthogonal by Löwdin's method, and our own script averages over energy, so counts and shares are approximate.", "A shell's centre is the mean energy of the middle 80% of its filled states, over all its element's atoms, and its marks are the means around their 10% and 90% points. Its count includes its share of the bonds, so a formally empty shell has one too.", "Energies are from the Fermi level, and states are counted down to −17 eV. A shell may have gaps between its marks, so its centre is a mean and needn't be a level. Weight in a distant band can pull a mark far out, and the centre too.", "Densities of states are of both spins, and are converged to about 5%, except beside narrow peaks and in dips. Those at the Fermi level are averaged over about 0.1 eV, so beside a steep edge they take in its tail.", "The rest of the states lies in shells that aren't named, such as most elements' outer s, or in no orbital, as between the atoms. Most metals' empty p shells aren't projected on, so their neighbours' counts and shares take in part of that weight.", "The d shell of Er is wide enough to take in part of the neighbours' states, so its weight in the filled states and at the Fermi level can be too high.", "The remaining notes are on the crystal's structure and ground state.", "A real form can lie above another if it is made at high pressure or temperature. DFT can also misrank two forms, as r²SCAN puts rutile above anatase, and hcp Co above bcc.", "Er is calculated as trivalent, with its 4f electrons held in the core, so their moment and levels are left out. Its PAW file is pslibrary's, regenerated with an added f projector that was set by agreement with VASP."], "caution": "The crystal's structure or ground state is in some doubt; see the notes after the results.", "values": {"filled_shells": {"Er 5d": {"electrons_per_atom": 1.9, "centre_eV": -1.45, "lower_mark_eV": -5.2, "upper_mark_eV": -0.2}, "Ga 4s": {"electrons_per_atom": 1.2, "centre_eV": -5.96, "lower_mark_eV": -7.0, "upper_mark_eV": -3.6}, "Ga 4p": {"electrons_per_atom": 2.6, "centre_eV": -1.32, "lower_mark_eV": -3.4, "upper_mark_eV": -0.2}}, "states_at_the_fermi_level_per_eV_per_atom": 0.91, "mean_states_per_eV_per_atom_in_ranges_from_the_fermi_level": {"−1.5 to 0 eV": 0.96, "−0.3 to 0 eV": 1.38, "0 to 0.3 eV": 0.42, "0 to 1.5 eV": 0.63}, "shares_at_the_fermi_level_percent": {"Er 5d": 58, "Ga 4p": 36, "Ga 4s": 1, "the rest": 5}, "states_at_the_fermi_level_per_eV_per_atom_of_its_element": {"Er 5d": 0.85, "Ga 4s": 0.018, "Ga 4p": 0.89}}, "structure": {"cell": {"a": 8.491, "c": 6.454}, "sites": [["Er", "4d", "1/3", "2/3", 0], ["Er", "6g", 0.2538, 0, 0.25], ["Ga", "6g", 0.6068, 0, 0.25]], "relaxed_in": "r²SCAN", "starting_structure": "a measured one from the Crystallography Open Database"}, "ground_state": {"method": "r²SCAN", "program": "our DFT code", "energy_above_hull_meV_per_atom": 32, "magnetic_order_without_4f_moments": "ferromagnetic", "kind_of_order_is_decided_in_this_method": false}, "notes_on_the_results": {"notes": ["Within 1.5 eV of the Fermi level the density of states, per eV and atom and averaged over about 0.1 eV, is highest (1.46) at −0.20 eV. It stays above half of that from −0.93 to +0.08 eV. Within 1.5 eV of the Fermi level it is lowest (0.28) at +0.20 eV.", "The remaining notes are on the crystal's structure and ground state.", "Another structure of this formula, one built by analogy with a form of Ho₅Ga₃, in space group P4/ncc, lies 20 meV per atom below the crystal.", "The magnetic order is undecided, since a rougher run with opposed spins, which are slight within the atomic spheres, ended near or below parallel spins and wasn't followed up. DFT often gives a metal weak moments, outside its 4f shells, that the real one lacks, so this one's may not be real."]}, "run_times": {"this_property": ["Our DFT code, r²SCAN single point with density of states, 3 runs (16 atoms, 810-point k-mesh for the density of states, spin-polarised): from 1.7 min (150 k-points) to 3.3 min (576 k-points) on 16 vCPUs (AMD EPYC), summing to 6.7 min."]}}